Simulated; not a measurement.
{"formula": "V7Fe6", "space_group": "R-3m", "property": "magnetic moments under pressure", "method": {"name": "r²SCAN, from cells of slightly less and more volume with the shape and atoms relaxed, at 0 K", "program": "dft", "known_error": "In our tests of r²SCAN on three strongly magnetic metals, the net moment's fall with pressure was within 12% of the measured one in two of them, but three times too small in YFe₂, and in 29 crystals whose d ln m/d ln V was 1 or more, another meta-GGA found no magnetic order in half, and typically differed by a factor of two in the rest."}, "notes": ["The remaining notes are on the crystal's structure and ground state.", "r²SCAN puts the magnetic metals Cr, Fe and Co too low in energy beside many of their compounds, so one that has been made can seem unstable, most of all where that element is among its competing phases.", "r²SCAN can give a metal moments that are too large, or that the real one lacks, and can choose the wrong order."], "caution": "The crystal's structure or ground state is in some doubt; see the notes after the results.", "structure": {"cell": {"a": 4.685, "c": 25.287}, "sites": [["V", "3a", 0, 0, 0], ["V", "6c", 0, 0, 0.1665], ["V", "6c", 0, 0, 0.3508], ["V", "6c", 0, 0, 0.4547], ["Fe", "18h", 0.1637, 0.8363, 0.7443]], "relaxed_in": "r²SCAN", "starting_structure": "a guess, made by putting other elements into another crystal's structure, and relaxing or resizing it with learned potentials"}, "values": {"log_moment_slope_with_log_volume": 2.65, "hydrostatic_bulk_modulus_GPa": 180}, "ground_state": {"method": "r²SCAN", "program": "dft", "energy_above_hull_meV_per_atom": 107, "magnetic_order": "ferrimagnetic", "kind_of_order_is_decided_in_this_method": false}, "notes_on_the_results": {"notes": ["With 2% less and more volume (steps of 0.02 in ln V), and the shape and atoms relaxed, in the same magnetic order, the pressure changes by +3.79 and −3.40 GPa, which is a bulk modulus of 180 GPa. Each 1% of volume changes a by 0.30% and c by 0.41%.", "The integral of the spin density's size, which is 1.32 μB per atom, changes by −5.17% when squeezed and by +5.43% when stretched, so d ln m/d ln V is 2.65. The net moment changes by −0.131 and +0.113 μB per formula unit.", "The remaining notes are on the crystal's structure and ground state.", "The magnetic order is undecided, since the lowest states are too close to rank with confidence."]}, "run_times": {"this_property": ["r²SCAN relaxation in a fixed cell, 5 runs (13 atoms, 578 k-points, spin-polarised): from 16 s (1 step) to 57 s (3 steps) on 16 vCPUs, summing to 2.5 min."]}}